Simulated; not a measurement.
{"formula": "K4Zr5O12", "space_group": "P-3m1", "property": "electric field gradients and quadrupole couplings", "method": {"name": "r²SCAN", "program": "dft", "known_error": "In our tests on 74 crystals, 83 quadrupole couplings of various elements lay typically 10% from the measured ones, and within 25% four times in five, though small ones can be far off."}, "notes": ["The gradients are for atoms at rest. Vzz is the tensor's principal value of largest size. A coupling is the size of eQVzz/h, for the isotope's tabulated quadrupole moment Q (Stone, IAEA, INDC(NDS)-0833, 2021). A site's number counts its element's sites in the structure's order.", "The remaining notes are on the crystal's structure and ground state.", "The gap in r²SCAN is typically 20 to 30% too narrow, by our tests."], "structure": {"cell": {"a": 5.829, "c": 10.462}, "sites": [["K", "2c", 0, 0, 0.3213], ["K", "2d", "1/3", "2/3", 0.1127], ["Zr", "1a", 0, 0, 0], ["Zr", "2d", "1/3", "2/3", 0.4759], ["Zr", "2d", "1/3", "2/3", 0.7836], ["O", "6i", 0.165, 0.835, 0.8785], ["O", "6i", 0.4905, 0.5095, 0.6226]], "relaxed_in": "r²SCAN", "starting_structure": "a measured one from the Crystallography Open Database"}, "values": {"sites": {"K1": {"Vzz_1e21_V_per_m2": 1.47, "asymmetry": 0.0, "Vzz_axis": "along c", "isotope": "39K", "quadrupole_coupling_size_MHz": 2.14, "highest_NQR_line_MHz": 1.07}, "K2": {"Vzz_1e21_V_per_m2": 1.96, "asymmetry": 0.0, "Vzz_axis": "along c", "isotope": "39K", "quadrupole_coupling_size_MHz": 2.86, "highest_NQR_line_MHz": 1.43}, "Zr1": {"Vzz_1e21_V_per_m2": -4.76, "asymmetry": 0.0, "isotope": "91Zr", "quadrupole_coupling_size_MHz": 20.3, "highest_NQR_line_MHz": 6.08}, "Zr2": {"Vzz_1e21_V_per_m2": -5.89, "asymmetry": 0.0, "isotope": "91Zr", "quadrupole_coupling_size_MHz": 25.1, "highest_NQR_line_MHz": 7.52}, "Zr3": {"Vzz_1e21_V_per_m2": -0.66, "asymmetry": 0.0, "isotope": "91Zr", "quadrupole_coupling_size_MHz": 2.81, "highest_NQR_line_MHz": 0.843}, "O1": {"Vzz_1e21_V_per_m2": -1.02, "asymmetry": 0.16, "isotope": "17O", "quadrupole_coupling_size_MHz": 0.631, "highest_NQR_line_MHz": 0.188}, "O2": {"Vzz_1e21_V_per_m2": 0.69, "asymmetry": 0.18, "isotope": "17O", "quadrupole_coupling_size_MHz": 0.43, "highest_NQR_line_MHz": 0.128}}}, "ground_state": {"method": "r²SCAN", "program": "dft", "energy_above_hull_meV_per_atom": 0, "magnetic_order": "none"}, "run_times": {"this_property": ["r²SCAN single point with electric field gradients (21 atoms, 196 k-points): 17 s on 4 vCPUs (AMD EPYC)."]}}